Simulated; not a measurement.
{"formula": "CuSbSe", "space_group": "Pmn2_1", "property": "band gap", "method": {"name": "HSE06, without phonons or spin–orbit coupling, but for the values that name the coupling", "program": "dft", "known_error": "In our tests HSE06 closed several narrow gaps, of up to 0.3 eV, and an optical one of 0.75 eV. A zero can also be false where the real crystal has a lower symmetry."}, "notes": ["The calculation keeps the crystal's symmetry, so it could miss a gap that needs orbitals or charges to order, or atoms to pair."], "caution": "The crystal's structure or ground state is in some doubt; see the notes after the results.", "values": {"band_gap_eV": 0.0, "band_gap_with_spin_orbit_eV": 0.0}, "structure": {"cell": {"a": 3.826, "b": 5.266, "c": 6.365}, "sites": [["Cu", "2a", 0, 0.2225, 0], ["Sb", "2a", 0, 0.4557, 0.3744], ["Se", "2a", 0, 0.0565, 0.6242]], "relaxed_in": "r²SCAN", "starting_structure": "a calculated one from the Alexandria database"}, "ground_state": {"method": "r²SCAN", "program": "dft", "energy_above_hull_meV_per_atom": 62, "band_gap_eV": 0.0, "band_gap_with_spin_orbit_eV": 0.0, "magnetic_order": "none"}, "notes_on_the_results": {"notes": ["When HSE06 is made self-consistent with spin–orbit coupling, there is still no gap.", "The remaining notes are on the crystal's structure and ground state.", "Another structure of this formula, one built by analogy with a form of CuAsSe, in space group Pnma, lies 62 meV per atom below the crystal."]}, "run_times": {"this_property": ["HSE06 single point with band energies (6 atoms, 175 k-points, bands at 6 k-points): 3.4 min on 16 vCPUs (AMD EPYC).", "HSE06 single point (6 atoms, 175 k-points): 24 s on 16 vCPUs (AMD EPYC 9R45).", "r²SCAN+SOC single point with band energies (6 atoms, 210 k-points, with a search for the band edges over many further k-points): 30 s on 16 vCPUs (AMD EPYC).", "HSE06+SOC single point with band energies (6 atoms, 175 k-points, bands at 3 k-points): 4.1 min on 16 vCPUs (AMD EPYC).", "Together these used 2.2 vCPU-hours."]}}